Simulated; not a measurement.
{"formula": "Na4FeO3", "space_group": "Cc", "property": "orbital make-up of the electronic states", "method": {"name": "r²SCAN+U (U = 2.5 eV on Fe), with Löwdin's projections of the states", "program": "our DFT code", "known_error": "In our tests on eleven compounds of Cr to Ni, VASP's U, which acts on other orbitals than our DFT code's, gave the d states 1 to 9 points more of the valence edge, in one made the lowest empty state another band's, and moved the d states' centre up by up to 0.4 eV and the anion's p down by up to 0.6 in the five where those were compared, while another choice of orbitals often changes a share by 10 to 60% of itself."}, "notes": ["Our DFT code projects the states on free atoms' orbitals, made orthogonal by Löwdin's method, and our own script averages over energy, so counts and shares are approximate.", "A shell's centre is the mean energy of the middle 80% of its filled states, over all its element's atoms, and its marks are the means around their 10% and 90% points. Its count includes its share of the bonds, so a formally empty shell has one too.", "What a shell has below the lowest energy that is counted, as in the 2s bands of N, O and F, is left out, so its count can be short.", "Energies are from the valence-band top, and states are counted down to −12 eV. A shell may have gaps between its marks, so its centre is a mean and needn't be a level. Weight in a distant band can pull a mark far out, and the centre too.", "The U lowers the filled states of the shell that it acts on and raises the empty ones, so these figures depend on its size.", "The shares of the highest filled and the lowest empty state are means over any states that are degenerate with them. Those within 0.3 eV can differ, since a flatter band nearby can outweigh that state.", "The remaining notes are on the crystal's structure and ground state.", "In our tests on oxides, the gap in r²SCAN with a U missed measured ones by 0.5 eV on average, and was about as often too wide as too narrow.", "r²SCAN+U can choose the wrong magnetic order, or give one to a crystal that really has none."], "caution": "Some of these results are doubtful; see the notes after them.", "structure": {"cell": {"a": 10.924, "b": 5.774, "c": 8.154, "beta": 113.62}, "sites": [["Na", "4a", 0, 0.1558, 0], ["Na", "4a", 0.0754, 0.2884, 0.6844], ["Na", "4a", 0.174, 0.1604, 0.4002], ["Na", "4a", 0.2698, 0.3377, 0.086], ["Fe", "4a", 0.4032, 0.148, 0.7851], ["O", "4a", 0.0673, 0.4989, 0.9254], ["O", "4a", 0.2331, 0.0105, 0.6881], ["O", "4a", 0.4468, 0.4499, 0.7367]], "relaxed_in": "r²SCAN+U (U = 2.5 eV on Fe)", "starting_structure": "a calculated one from the Materials Project"}, "values": {"filled_shells": {"Fe 3d": {"electrons_per_atom": 6.1, "centre_eV": -3.32, "lower_mark_eV": -5.0, "upper_mark_eV": -0.2}, "O 2p": {"electrons_per_atom": 5.3, "centre_eV": -2.07, "lower_mark_eV": -3.7, "upper_mark_eV": -0.8}}, "shares_within_0.3_eV_of_the_valence_band_top_percent": {"Fe 3d": 46, "O 2p": 42, "the rest": 12}, "shares_within_0.3_eV_of_the_conduction_band_bottom_percent": {"Fe 3d": 18, "O 2p": 7, "the rest": 75}, "shares_of_the_highest_filled_state_percent": {"O 2p": 67, "Fe 3d": 29, "the rest": 4}, "shares_of_the_lowest_empty_state_percent": {"Fe 3d": 22, "O 2p": 3, "the rest": 75}}, "ground_state": {"method": "r²SCAN+U", "program": "our DFT code", "energy_above_hull_meV_per_atom": 0, "magnetic_order": "antiferromagnetic"}, "notes_on_the_results": {"notes": ["The rest of the states lies in shells that aren't named, such as most elements' outer s, or in no orbital, as between the atoms. At the conduction-band bottom it is so large that the named shells are a poor description. Most metals' empty p shells aren't projected on, so their neighbours' counts and shares take in part of that weight.", "The remaining notes are on the crystal's structure and ground state.", "The lowest calculated mixture of competing phases rests on the fitted energy of Fe, with which that metal's compounds are usually off by 0.1 eV for each of its atoms, and seldom by over 0.3. Alloys and other metal-rich compounds of Fe are left out in r²SCAN+U, and one of them might lower the mixture.", "The electrons with a U may settle in several states, and this is the lowest that a search found in this cell."]}, "run_times": {"this_property": ["Our DFT code, r²SCAN+U single point with density of states (32 atoms, 60 k-points, 480-point k-mesh for the density of states, spin-polarised): 8.7 min on 16 vCPUs (AMD EPYC)."]}}